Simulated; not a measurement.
{"formula": "CeIrSb", "space_group": "Pnma", "property": "magnetic moments under pressure", "method": {"name": "r²SCAN, from cells of slightly less and more volume with the shape and atoms relaxed, at 0 K", "program": "dft", "known_error": "In our tests of r²SCAN on three strongly magnetic metals, the net moment's fall with pressure was within 12% of the measured one in two of them, but three times too small in YFe₂, and in 29 crystals whose d ln m/d ln V was 1 or more, another meta-GGA found no magnetic order in half, and typically differed by a factor of two in the rest."}, "notes": ["The values leave out spin–orbit coupling.", "The remaining notes are on the crystal's structure and ground state.", "r²SCAN leaves the 4f electron of trivalent Ce at the Fermi level, which can make an insulator a metal. A partly filled 4f shell has several states in r²SCAN, and a calculation can end in one that is up to 0.1 eV per atom above the lowest.", "r²SCAN can give a metal moments that are too large, or that the real one lacks, and can choose the wrong order."], "structure": {"cell": {"a": 7.389, "b": 4.598, "c": 7.914}, "sites": [["Ce", "4c", 0.0147, 0.25, 0.1942], ["Ir", "4c", 0.2897, 0.25, 0.9132], ["Sb", "4c", 0.1758, 0.25, 0.5875]], "relaxed_in": "r²SCAN", "starting_structure": "a calculated one from the Materials Project"}, "values": {"log_moment_slope_with_log_volume": 1.99, "hydrostatic_bulk_modulus_GPa": 111}, "ground_state": {"method": "r²SCAN", "program": "dft", "energy_above_hull_meV_per_atom": 0, "magnetic_order": "antiferromagnetic"}, "notes_on_the_results": {"notes": ["With 2% less and more volume (steps of 0.02 in ln V), and the shape and atoms relaxed, in the same magnetic order, the pressure changes by +2.32 and −2.12 GPa, which is a bulk modulus of 111 GPa. Each 1% of volume changes a by 0.52%, b by 0.29% and c by 0.19%.", "The integral of the spin density's size, which is 0.31 μB per atom, changes by −4.23% when squeezed and by +3.71% when stretched, so d ln m/d ln V is 1.99."]}, "run_times": {"this_property": ["r²SCAN relaxation in a fixed cell, 9 runs (24 atoms, 180 k-points, spin-polarised): from 14 min (3 steps) to 28 min (5 steps) on 16 vCPUs (AMD EPYC), summing to 3.3 h."]}}